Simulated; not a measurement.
{"formula": "Tl3RuCl7", "space_group": "Cm", "property": "Bader charges", "method": {"name": "r²SCAN+rVV10, with Bader's analysis of the density", "program": "our DFT code", "known_error": "In our tests on over 100 crystals, our DFT code's and VASP's mean charges of an element differed by 0.01 e in the median, and by about 0.3 e at most, in perchlorates, where our DFT code's match a calculation with all the electrons."}, "notes": ["Sites are numbered by element in the order of the structure's list, and are given only where an element's atoms differ by 0.05 e or more.", "A Bader charge is not an oxidation state: in a salt it's usually smaller, and in an alloy it also counts how the atoms share the space.", "Our own script averages the atoms' charges, and gives any maximum of the density on a bond between two like atoms of a non-metal or metalloid to those atoms.", "The values leave out spin–orbit coupling.", "The remaining notes are on the crystal's structure and ground state.", "Without a U, the gap in r²SCAN+rVV10 of a compound with moments on an open d shell can be several times too narrow.", "The magnetic orders were compared without spin–orbit coupling, which is strong on Ru, and can change which is lowest.", "r²SCAN+rVV10 can choose the wrong magnetic order, or give one to a crystal that really has none."], "caution": "The crystal's structure or ground state is in some doubt; see the notes after the results.", "structure": {"cell": {"a": 9.368, "b": 9.817, "c": 7.185, "beta": 112.12}, "sites": [["Tl", "2a", 0, 0, 0], ["Tl", "4b", 0.0262, 0.2529, 0.4333], ["Ru", "2a", 0.5171, 0, 0.9225], ["Cl", "2a", 0.3754, 0, 0.1259], ["Cl", "2a", 0.6565, 0, 0.7148], ["Cl", "2a", 0.9762, 0, 0.6024], ["Cl", "4b", 0.1823, 0.3283, 0.1157], ["Cl", "4b", 0.3613, 0.1735, 0.7239]], "relaxed_in": "r²SCAN+rVV10", "starting_structure": "a calculated one from the Alexandria database"}, "values": {"mean_charges_e": {"Tl": 0.77, "Ru": 1.39, "Cl": -0.53}, "charges_of_unlike_sites_e": {"Cl1": -0.49, "Cl2": -0.49, "Cl3": -0.64, "Cl4": -0.53, "Cl5": -0.51}, "mean_basin_volumes_Å3": {"Tl": 30.6, "Ru": 12.7, "Cl": 28.5}}, "ground_state": {"method": "r²SCAN+rVV10", "program": "our DFT code", "energy_above_hull_meV_per_atom": 80, "magnetic_order": "antiferromagnetic"}, "notes_on_the_results": {"notes": ["The remaining notes are on the crystal's structure and ground state.", "The crystal's relaxation moved far from the starting structure."]}, "run_times": {"this_property": ["Our DFT code, r²SCAN+rVV10 single point with Bader charges (22 atoms, 72 k-points, spin-polarised): 8.7 min on 16 vCPUs (Intel Xeon)."]}}